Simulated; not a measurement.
{"formula": "Ni3Ir", "space_group": "Pm-3m", "property": "magnetocrystalline anisotropy and orbital moments", "method": {"name": "r²SCAN with spin–orbit coupling, by second variation with a local stand-in for r²SCAN's exchange–correlation kernel in the spins' response", "program": "dft", "known_error": "We haven't tested its orbital moments against measurements."}, "notes": ["Orbital moments are means over a site's atoms, within atomic spheres, in second variation, and positive where parallel to the atom's spin.", "The finest k-mesh has 864 points, with 39 empty bands and a smearing of 0.1 eV.", "The remaining notes are on the crystal's structure and ground state.", "r²SCAN can give a metal moments that are too large, or that the real one lacks, and can choose the wrong order."], "values": {"anisotropy_constant_MJ_per_m3": null, "spin_magnetisation_T": 0.82, "orbital_moments_μB": {"spins along a": {"Ni": 0.051, "Ir": 0.134}}}, "structure": {"cell": {"a": 3.598}, "sites": [["Ni", "3c", 0, 0.5, 0.5], ["Ir", "1a", 0, 0, 0]], "relaxed_in": "r²SCAN", "starting_structure": "a calculated one from the Alexandria database"}, "ground_state": {"method": "r²SCAN", "program": "dft", "energy_above_hull_meV_per_atom": 51, "magnetic_order": "ferromagnetic"}, "notes_on_the_results": {"notes": ["Spin–orbit coupling is added to the collinear state by second variation. In r²SCAN the spin moments within atomic spheres are Ni 0.92, Ir 0.67 μB.", "The crystal and its order are cubic, so to second order in the coupling no direction is favoured. The fourth-order constant that is left isn't calculated. In a metal it is usually some hundredths of a MJ/m³, but can be much more where an atom has a large orbital moment.", "The remaining notes are on the crystal's structure and ground state.", "Another structure of this formula, one from Alexandria in space group Pnma, lies 36 meV per atom below the crystal."]}, "run_times": {"this_property": ["r²SCAN single point with force-theorem magnetic anisotropy (4 atoms, 864 k-points, spin-polarised): 10 s on 4 vCPUs (AMD EPYC)."]}}